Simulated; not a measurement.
{"formula": "Ca2Rh2AsP", "space_group": "Pmc2_1", "property": "orbital make-up of the electronic states", "method": {"name": "r²SCAN, with Löwdin's projections of the states", "program": "our DFT code", "known_error": "In our tests on 61 crystals, our DFT code and VASP agreed within 0.05 eV on a centre and 1 point on a share nine times in ten, but another choice of orbitals often changes a share by 10 to 60% of itself, and typically moves a centre by 0.1 eV, or by 0.3 for an early metal's d and 0.7 for a metal's p."}, "notes": ["Our DFT code projects the states on free atoms' orbitals, made orthogonal by Löwdin's method, and our own script averages over energy, so counts and shares are approximate.", "A shell's centre is the mean energy of the middle 80% of its filled states, over all its element's atoms, and its marks are the means around their 10% and 90% points. Its count includes its share of the bonds, so a formally empty shell has one too.", "Energies are from the Fermi level, and states are counted down to −12 eV, or −17 for As 4s, As 4p and P 3p. A shell may have gaps between its marks, so its centre is a mean and needn't be a level. Weight in a distant band can pull a mark far out, and the centre too.", "Densities of states are of both spins, and are converged to about 5%, except beside narrow peaks and in dips. Those at the Fermi level are averaged over about 0.1 eV, so beside a steep edge they take in its tail.", "The rest of the states lies in shells that aren't named, such as most elements' outer s, or in no orbital, as between the atoms. Most metals' empty p shells aren't projected on, so their neighbours' counts and shares take in part of that weight.", "The empty d shell of Ca is projected on for the shares, and not for the counts.", "The d shell of Ca is wide enough to take in part of the neighbours' states, so its weight at the Fermi level can be too high."], "values": {"filled_shells": {"Rh 4d": {"electrons_per_atom": 8.6, "centre_eV": -2.5, "lower_mark_eV": -4.8, "upper_mark_eV": -1.0}, "As 4s": {"electrons_per_atom": 1.7, "centre_eV": -11.0, "lower_mark_eV": -11.5, "upper_mark_eV": -8.3}, "As 4p": {"electrons_per_atom": 4.2, "centre_eV": -2.92, "lower_mark_eV": -4.7, "upper_mark_eV": -0.5}, "P 3p": {"electrons_per_atom": 3.8, "centre_eV": -3.97, "lower_mark_eV": -5.5, "upper_mark_eV": -0.8}}, "states_at_the_fermi_level_per_eV_per_atom": 0.66, "mean_states_per_eV_per_atom_in_ranges_from_the_fermi_level": {"−1.5 to 0 eV": 0.68, "−0.3 to 0 eV": 0.62, "0 to 0.3 eV": 0.64, "0 to 1.5 eV": 0.29}, "shares_at_the_fermi_level_percent": {"Rh 4d": 41, "As 4p": 17, "P 3p": 17, "Ca 3d": 14, "As 4s": 1, "the rest": 11}, "states_at_the_fermi_level_per_eV_per_atom_of_its_element": {"Ca 3d": 0.28, "Rh 4d": 0.81, "As 4s": 0.036, "As 4p": 0.68, "P 3p": 0.67}}, "structure": {"cell": {"a": 4.337, "b": 8.231, "c": 6.737}, "sites": [["Ca", "2a", 0, 0.0995, 0], ["Ca", "2a", 0, 0.3715, 0.4552], ["Rh", "2b", 0.5, 0.1611, 0.6966], ["Rh", "2b", 0.5, 0.3528, 0.0778], ["As", "2b", 0.5, 0.125, 0.3288], ["P", "2b", 0.5, 0.4219, 0.7599]], "relaxed_in": "r²SCAN", "starting_structure": "a calculated one, made by putting other elements into a structure from the Materials Project or the Crystallography Open Database and relaxing it with the learned potential PET-OMat"}, "ground_state": {"method": "r²SCAN", "program": "our DFT code", "energy_above_hull_meV_per_atom": 50, "magnetic_order": "none"}, "notes_on_the_results": {"notes": ["Within 1.5 eV of the Fermi level the density of states, per eV and atom and averaged over about 0.1 eV, is highest (0.95) at −1.30 eV. It stays above half of that from −2.73 to +0.33 eV, which reaches beyond those 1.5 eV. Within 1.5 eV of the Fermi level it is lowest (0.098) at +0.85 eV."]}, "run_times": {"this_property": ["Our DFT code, r²SCAN single point with density of states, 2 runs (12 atoms, 240 k-points, 1,200-point k-mesh for the density of states): 49 to 53 s each on 16 vCPUs (AMD EPYC).", "Of these, the runs added for the analysis of the shells (methods run: r²SCAN) used 14 vCPU-minutes.", "Of these, the runs added for the analysis of the Fermi level (methods run: r²SCAN) used 13 vCPU-minutes.", "A calculation may also rest on runs that weren't added for it."]}}